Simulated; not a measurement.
{"subject": "Diffusion of one Au adatom on Ni(111) under 1.5% of biaxial compression", "series": ["Adatoms on Ni(111) under 1.5% of biaxial compression, in which the adatom changes", "Au adatoms on Ni(111), under strain, in which the biaxial strain changes"], "substrate": "The cell has Ni₆₄ and one adatom, in 9.90 × 9.90 Å at 60°, and is 22.0 Å high. It was cut from the fcc crystal (a = 3.554 Å in RPBE), with close-packed rows along x, and its lowest 32 atoms are held. In RPBE the slab's moments of over 0.3 μB are all parallel. The clean slab was relaxed in each semilocal method, also from one random shake, which found nothing lower by over 0.02 eV. No other reconstruction was tried, whatever the real face does.", "method": {"RPBE": "Plane-wave PAW in the DFT code, with a cutoff of 420 eV (the middle of a smooth one), 3 × 3 k-points centred on Γ, Gaussian smearing of 0.15 eV extrapolated to zero, and a dipole correction. Spin is collinear, with a free moment. Each site and saddle is converged to 0.03 eV/Å on DFT's own forces, and each saddle's DFT curvature along its path is negative or nearly zero, unless a doubt says otherwise. Forces had an SCF tolerance of 1e-6 eV an atom, which is looser than the default. Each energy had the default, and the program's search for lower electronic states. In a magnetic slab that search keeps the order of the slab's moments.", "r²SCAN+rVV10": "Converged in the same way at its own lattice constant (-2.5%), with a cutoff of 510 eV. Its points began at RPBE's, and it had no search of its own for other sites or paths.", "search": "The learned potential PET-OMat-S v1.0.0, corrected to this case's 9 RPBE points, proposed the structures. From 6 unlike places it found 2 sites and traced 1 path between sites, and 4 exchanges with one surface atom, of which DFT followed the lowest if it came within about 0.6 eV of the hops. Every energy here is DFT's, but which sites a saddle joins, and the stability of each point in other directions, rest on that corrected potential. An exchange that DFT didn't follow can still end far below the adatom's lowest site.", "left_out": "The energies have no zero-point or thermal part, and no spin–orbit coupling. The cell is neutral, and the surface has no defects but those named."}, "known_errors": ["No measurement on a strained, capped, alloyed or partly covered metal was compared. Against 87 measured barriers on flat faces, mostly of metals, r²SCAN+rVV10's median error is 26% (0.08 eV), more often too high than too low, which misses our mark of 20%. Between cases that share an adatom or a substrate and differ by over 0.1 eV, it has the right order in 169 of 186 pairs, with a mean error of 47% of the mean difference. The measurements have errors too, and those of different laboratories sometimes differ severalfold. On the 67 that all three have, the median errors are 25% in r²SCAN+rVV10, 26% in PBEsol and 19% in RPBE.", "Against 26 measured adsorption energies of metal atoms, nearly all on metals, r²SCAN+rVV10's median error is 26% (0.53 eV; always guessing the measured median gives 15%), and it binds too strongly in 21. That misses our mark of 10%.", "A harder search from other starts, begun on another potential, was made for 24 random cases of this sort. It changed none of 31 barriers by over 0.03 eV, and 2 more had a value in only one of the searches. Rearranged structures are only met by chance, and it met one over 0.1 eV below the usual search's lowest in 1 of those cases. In one its lowest site was 1.6 eV (20%) higher.", "In 15 random cases on flat metals, two more layers with a finer k-mesh and more vacuum changed barriers by a mean of 0.01 eV (2% of their mean size) and at most 0.03 eV, and adsorption energies by a mean of 0.04 eV (1% or less of their mean size) and at most 0.14 eV. In 1 case the larger cell gave no barrier. In one more the two cells' lowest sites were unlike structures, 2.8 eV apart.", "In 11 random cases on flat metals, a wider cell changed barriers by a mean of 0.01 eV (3% of their mean size) and at most 0.07 eV, and adsorption energies by a mean of 0.04 eV (1% of their mean size) and at most 0.11 eV. In one more the two cells' lowest sites were unlike structures, 1.1 eV apart."], "meanings": "An adsorption energy is from the clean slab and the free atom, and is negative where the atom binds. A barrier for hopping is the highest saddle on the lowest route that was found from the adatom's lowest site to a copy of it, less that site's energy. A structure counts as rearranged, and not as a site, if an atom of the slab has left its place, or if the adatom lies over 2 Å below where it would touch the slab from above (by covalent radii).", "energies_eV": {"barrier for hopping, in the easiest direction": {"RPBE": 0.069, "r²SCAN+rVV10": 0.087}, "adsorption energy": {"RPBE": -2.511, "r²SCAN+rVV10": -3.539}}, "rates_per_second": {"about": "At 25, 100, 250 and 400 °C, for crossing one copy of that saddle from the site that its barrier counts from, by transition-state theory with no tunnelling or recrossing. Every method takes RPBE's prefactors, which treat the adatom alone, on a held slab, as a quantum harmonic oscillator. The prefactors haven't been checked against measurements, and an error of 0.1 eV in a barrier changes a rate 49-fold at 25 °C and 5.6-fold at 400 °C.", "hopping, in the easiest direction": {"prefactor": "9.8e11, 9.8e11, 9.8e11, 9.8e11 (from vibrations of 1.3, 1.3 and 3.3 THz at the site, and 1.7 and 3.3 THz across the saddle)", "RPBE": "6.7e10, 1.1e11, 2.1e11, 3.0e11", "r²SCAN+rVV10": "3.3e10, 6.5e10, 1.4e11, 2.2e11"}}, "routes_in_RPBE": {"barrier for hopping, in the easiest direction": "Routes of this height span the whole plane. On the corrected potential one of them has 2 moves, of 1.4 and 1.4 Å, and advances by (-2.5, 0.0) Å."}, "sites_and_saddles_in_RPBE": {"lowest site": {"place": "an fcc hollow (above no atom of the second layer)", "nearest_neighbours_A": "3 Ni at 2.57", "height_over_the_clean_slab's_outermost_atom_A": 2.12, "most_displaced_atom_of_the_slab": "Ni, by 0.03 Å", "adatom's_Bader_charge_e": -0.25, "adatom's_Hirshfeld_moment_muB_along_the_top_layer's": 0.07, "change_in_the_work_function_eV": -0.23, "atoms_around_the_adatom_A": "Au 0.00 0.00 0.00; Ni 0.00 1.46 -2.11; Ni -1.27 -0.73 -2.11; Ni 1.26 -0.74 -2.11; Ni 2.48 1.43 -2.12; Ni -2.48 1.43 -2.12; Ni 0.00 -2.87 -2.12"}, "saddle of the hop": {"energy_over_the_lowest_site_eV": 0.069, "place": "a bridge", "nearest_neighbours_A": "2 Ni at 2.51, 1 Ni at 2.93, 1 Ni at 3.00", "height_over_the_clean_slab's_outermost_atom_A": 2.13, "most_displaced_atom_of_the_slab": "Ni, by 0.07 Å", "adatom's_Bader_charge_e": -0.25, "adatom's_Hirshfeld_moment_muB_along_the_top_layer's": 0.06, "change_in_the_work_function_eV": -0.22, "adatom's_rough_share_of_the_motion_along_the_path": 0.97, "atoms_around_the_adatom_A": "Au 0.00 0.00 0.00; Ni -0.68 1.09 -2.16; Ni 0.61 -1.14 -2.16; Ni 1.80 1.04 -2.06; Ni -1.88 -1.09 -2.07; Ni 0.58 3.21 -2.12; Ni 3.07 -1.10 -2.12; Ni -3.15 1.05 -2.13; Ni -0.66 -3.25 -2.13"}, "other site 1": {"energy_over_the_lowest_site_eV": 0.023, "place": "an hcp hollow (above an atom of the second layer)", "nearest_neighbours_A": "3 Ni at 2.57", "height_over_the_clean_slab's_outermost_atom_A": 2.14, "most_displaced_atom_of_the_slab": "Ni, by 0.03 Å", "adatom's_Bader_charge_e": -0.25, "adatom's_Hirshfeld_moment_muB_along_the_top_layer's": 0.06, "change_in_the_work_function_eV": -0.23, "atoms_around_the_adatom_A": "Au 0.00 0.00 0.00; Ni -1.26 0.73 -2.12; Ni 1.26 0.72 -2.12; Ni 0.00 -1.45 -2.12; Ni -2.48 -1.43 -2.13; Ni 0.00 2.87 -2.13; Ni 2.49 -1.43 -2.13; Ni 0.00 0.00 -4.19"}}, "clean_surface": {"work_function_eV": {"RPBE": 4.92, "r²SCAN+rVV10": 5.04}, "top_layer's_d_band_centre_from_the_Fermi_level_eV": {"RPBE": {"Ni": -1.44}}, "largest_Hirshfeld_moment_of_an_atom_muB": {"RPBE": 0.69, "r²SCAN+rVV10": 0.82}}, "free_atom": {"moment_muB": {"RPBE": 1.0, "r²SCAN+rVV10": 1.0}}, "run_times": ["r²SCAN+rVV10 relaxation of a bulk metal in the DFT code (1 atoms): 9 s on 8 vCPUs (AMD EPYC).", "r²SCAN+rVV10 relaxation of a clean slab (64 atoms): 309 s on 16 vCPUs (AMD EPYC).", "RPBE relaxation of a bulk metal in the DFT code (1 atoms): 8 s on 8 vCPUs (AMD EPYC).", "RPBE relaxation of a clean slab, 2 runs (64 atoms): 27 to 422 s each on 16 vCPUs (AMD EPYC, AMD EPYC 9755).", "search for sites and paths on the learned potential PET-OMat-S v1.0.0 (65 atoms): 84 s on 8 vCPUs (AMD EPYC).", "RPBE single points that steer the search in the DFT code, 3 runs (65 atoms): 10 to 14 s each on one H100.", "search for sites and paths on the learned potential PET-OMat-S v1.0.0, corrected to the DFT points so far, 2 runs (65 atoms): 72 to 166 s each on 8 vCPUs (AMD EPYC, Intel Xeon).", "RPBE points that settle a minimum, and its search for lower states, in the DFT code, 2 runs (65 atoms): 31 s each on one H100.", "RPBE points that settle a saddle, and its search for lower states, in the DFT code (65 atoms): 38 s on one H100.", "RPBE single point of a clean slab, with the search for lower states, in the DFT code (64 atoms): 263 s on 16 vCPUs (Intel Xeon).", "RPBE states of a free atom in the DFT code (1 atoms): 9 s on 8 vCPUs (AMD EPYC).", "RPBE single points for the adatom's vibrations in the DFT code, 2 runs (65 atoms): 27 to 28 s each on one H100.", "r²SCAN+rVV10 single point of a clean slab, with the search for lower states, in the DFT code (64 atoms): 328 s on 16 vCPUs (AMD EPYC).", "r²SCAN+rVV10 states of a free atom in the DFT code (1 atoms): 33 s on 8 vCPUs (AMD EPYC).", "r²SCAN+rVV10 points that settle a minimum, and its search for lower states, in the DFT code, 2 runs (65 atoms): 30 s each on one H100.", "r²SCAN+rVV10 points that settle a saddle, and its search for lower states, in the DFT code (65 atoms): 59 s on one H100."]}